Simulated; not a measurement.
{"what": "the Zn 2p, In 3d and O 1s XPS lines at a defect", "defect": "a vacancy of O", "place": "1.4 Å into the amorphous InGaZn₄O₇ from interface 2, amorphous InGaZn₄O₇ over amorphous Al₂O₃", "stack": "amorphous Al₂O₃ on amorphous InGaZn₄O₇", "series": ["XPS lines: the O vacancy in a stack of amorphous Al₂O₃ on amorphous InGaZn₄O₇, by its depth at interface 2, amorphous InGaZn₄O₇ over amorphous Al₂O₃"], "model": "The clean cell has 273 atoms and is 11.0 × 11.0 Å in the plane. It repeats 14 Å of amorphous InGaZn₄O₇ and 11 Å of amorphous Al₂O₃, with no vacuum. The periodic stack has 14 Å of amorphous InGaZn₄O₇ and 11 Å of amorphous Al₂O₃, with two abrupt interfaces and no hydrogen. Both glasses were melted and quenched together, with walls to keep their cations from mixing, on the learned potential NEP89, and then annealed on the learned potential PET-MAD, while a restraint kept the layers from polarising along the normal. This one was chosen from 10 that r²SCAN relaxed, by their energies, gaps, built-in fields and odd coordinations. r²SCAN aged it by keeping whichever of 490 local disturbances lowered it, and relaxed its atoms and its period at a fixed area. The disorder of so small a cell leaves a built-in field of about 0.6 V/nm in the amorphous Al₂O₃, in r²SCAN. It is one model of many possible local structures.", "method": "XPS binding energies by ΔSCF in VASP 6.6.1, with plane waves to 420 eV and PAW potentials, in the screened hybrid HSE06, the meta-GGA r²SCAN and the GGA PBEsol, each self-consistent. A binding energy is the total energy with one core electron taken from one atom, less the ground state's, with the atoms held. The valence electrons relax about the hole. The hole is spherical and has no spin, and the other core electrons are frozen, so there are no multiplets, spin–orbit splittings, satellites or widths. The structures were relaxed beforehand in our DFT code's HSE06. The runs have the one k-point (¼, ¼, ¼). The electron leaves the cell, and the hole's periodic images are removed by this study's own solution of Komsa and Pasquarello's model, with the layers' calculated optical permittivities. That leaves a lone hole at its nearest interface, with the thick layer on each side going on for ever, and with any layer of under 8.5 Å between them as it is. No layer has free carriers. The defect has the lowest form that a search found near its site, from starts that were built by rule or proposed by learned potentials. It's named as it was built, and its bonds show what it became. Only a few of the added and near atoms have a hole. Most near ones were picked for a bond to an added atom or for the largest change of their potential in our DFT code, so they aren't typical. Each charge has the spin that a search for lower electronic states found in our DFT code, and keeps it with the hole. Of the charges that stayed at the defect, those given are up to three that HSE06 has lowest as the Fermi level crosses the upper half of the gap of amorphous InGaZn₄O₇, with the one at its top, and the neutral one of a bare O vacancy. None under −4 was tried, and those over +4 only for some impurities and added protons. The defect's own images are removed by that model too, with static permittivities, and its cell is lined up with the clean stack at the far atoms. The PAW files are Al_GW, Ga_d, In_d, O and Zn. VASP's warning from BRMIX comes once, as a charged cell's run starts from neutral atoms' densities, and is harmless there. Where mixing didn't settle, a run went on by direct minimisation, and any error from FEXCP is that first try's.", "known_errors": "Against measurements, this study's HSE06 values (r²SCAN's at metals) were off on average by 0.32 eV (28.4%) in 55 shifts of atoms at interfaces or defects (with the right sign in 50 of the 51 of 0.3 eV or more), 0.33 eV (12.1%) in 16 shifts between layers (with the right sign in 16 of the 16 of 0.3 eV or more) and 0.42 eV (42% of a typical shift of 1 eV) in 38 lines counted from another element's or from a metal's Fermi level. Our marks are 25% with nine right signs in ten for each of the first two groups, and 0.5 eV for the third. By those, the first misses. Without GeO₂'s values, whose miss led us to change Ge's PAW file, the first group was 0.29 eV (26.6%) off, and the first misses. 49 more measured values have no calculated one. A measured peak's assignment to a bonding is itself often inferred, and some were measured on another shell, as Ga's and Ge's 3d. Of the shifts in the first two groups, In's 2 were 0.20 eV (41%) off, too small; O's 12 were 0.50 eV (32.1%) off. As a test of the frozen core, HSE06's shifts between gas molecules were set against all-electron ΔSCF in PySCF: Zn 2p was, on average over 2 shifts, 0.07 eV (5%) too small; In 3d was, in one shift, within 0.01 eV (1%); O 1s was, on average over 15 shifts, 0.02 eV (1%) off. In r²SCAN, a cell of twice the area moved six shifts in three clean stacks by up to 0.04 eV (4% of a shift of 1 eV), and a 4 × 4 mesh of k-points by up to 0.01. A shift between two layers includes this model's interface dipole. Its error can only be judged from the band offsets, which have the functional's own error too. Over this study's defects the size checks average 0.02, 0.03 and 0.07 eV at charges 0, ±1 and ±2 (about 9, 3 and 6% of the initial-state changes), though far-reaching forms have none. At ±3 and ±4, where few have one, the correction for the defect's images averages 0.4 eV (25%). No higher charge has one, so those are the least sure. ", "conventions": "A shift is positive where the binding energy is higher, and counts from a layer's mean line in the clean stack: Zn 2p, In 3d and O 1s from that of the amorphous InGaZn₄O₇ and O 1s from that of the amorphous Al₂O₃. A mean line is that of the layer's regular inner atoms, with their mean initial state and the mean screening of up to three of them. A shift's initial-state part is that of the core's Kohn–Sham level in the ground state, and its final-state part is the rest, which comes from how the hole is screened. Where both layers have an element, each atom's shift counts from the layer in which it lies. No shift between the two layers is given, since this model's interface dipole is probably far from a real stack's. Each binding energy is calculated as a difference from the same line in a gas, and put on an absolute scale by the measured Zn 2p₃/₂ at 1029.1 eV in Zn (as given in J. Chem. Phys., 68, 696, 1978) and O 1s at 539.9 eV in H₂O (as given in Huang, J. Chem. Theory Comput., 20, 7990, 2024). A shift uses no measured value. The valence edge of amorphous InGaZn₄O₇ is its bulk's, at the layer's middle in the clean stack, in each functional's own bands, and a crystal's includes spin–orbit coupling. Its distance from this cell's last filled level is our DFT code's, with r²SCAN's for PBEsol. A measurement from the Fermi level is higher by that level's height over the edge. An IAO charge is an atom's charge in our DFT code's intrinsic atomic orbitals, in HSE06, without the hole. Atoms keep their numbers in the clean stack. A depth counts from the plane that divides two layers, which an interface's own atoms can lie on either side of. Interface 1 is amorphous InGaZn₄O₇ under amorphous Al₂O₃. Interface 2 is amorphous InGaZn₄O₇ over amorphous Al₂O₃. Added atoms follow the last. A change is an atom's binding energy with the defect, less its own in the clean stack. Places in Å count from the defect's centre, with z across the layers. In the model of the images the defect is three Gaussian charges of either sign, at that centre and 4 Å above and below it, which add up to its own and are fitted to the far atoms' levels. A size check is what a cell of twice the area, relaxed again, would add to a line's initial-state part, going by the potential at that atom in our DFT code's HSE06. The values don't include it.", "mean_lines_of_the_clean_stack": [{"line": "In 3d", "layer": "amorphous InGaZn₄O₇", "inner_atoms": 8, "of_which_a_hole_counts_in_the_mean": 3, "shift_eV": "the zero", "In 3d binding energy from the valence edge of amorphous InGaZn₄O₇, less that of gaseous InCl₃ from the vacuum, eV": {"HSE06": -10.81, "r²SCAN": -10.08, "PBEsol": -9.91}, "standard_deviation_of_their_initial_state_shifts_in_PBEsol_eV": 0.33, "slope_of_the_layer's_initial_state_shifts_along_z_in_PBEsol_eV_per_nm": -0.35, "part of the line that is screening by the other layers, in the continuum model, eV": 0.03}, {"line": "Zn 2p", "layer": "amorphous InGaZn₄O₇", "inner_atoms": 23, "of_which_a_hole_counts_in_the_mean": 3, "shift_eV": "the zero", "Zn 2p₃/₂ binding energy from the valence edge of amorphous InGaZn₄O₇, eV": {"HSE06": 1019.21, "r²SCAN": 1019.88, "PBEsol": 1019.96}, "standard_deviation_of_their_initial_state_shifts_in_PBEsol_eV": 0.23, "slope_of_the_layer's_initial_state_shifts_along_z_in_PBEsol_eV_per_nm": -0.35, "part of the line that is screening by the other layers, in the continuum model, eV": 0.03}, {"line": "O 1s", "layer": "amorphous InGaZn₄O₇", "inner_atoms": 42, "of_which_a_hole_counts_in_the_mean": 3, "shift_eV": "the zero", "O 1s binding energy from the valence edge of amorphous InGaZn₄O₇, eV": {"HSE06": 527.95, "r²SCAN": 528.76, "PBEsol": 529.07}, "standard_deviation_of_their_initial_state_shifts_in_PBEsol_eV": 0.35, "slope_of_the_layer's_initial_state_shifts_along_z_in_PBEsol_eV_per_nm": -0.35, "part of the line that is screening by the other layers, in the continuum model, eV": 0.03}, {"line": "O 1s", "layer": "amorphous Al₂O₃", "inner_atoms": 34, "of_which_a_hole_counts_in_the_mean": 3, "shift_eV": "the zero", "standard_deviation_of_their_initial_state_shifts_in_PBEsol_eV": 0.35, "slope_of_the_layer's_initial_state_shifts_along_z_in_PBEsol_eV_per_nm": 0.39, "part of the line that is screening by the other layers, in the continuum model, eV": -0.05}], "the_same_atoms_in_the_clean_stack": [{"atom": "Zn59", "place": "2.4 Å into the amorphous InGaZn₄O₇ from interface 2", "bonds_angstrom": {"O97": 1.936, "O226": 1.944, "O95": 1.972, "O251": 1.981}, "iao_charge": 1.46, "Zn 2p shift, eV": {"HSE06": 0.03, "r²SCAN": 0.01, "PBEsol": 0.03}, "parts_of_PBEsol's_shift_eV": {"initial_state": 0.07, "final_state": -0.04}}, {"atom": "In17", "place": "2.1 Å into the amorphous InGaZn₄O₇ from interface 2", "bonds_angstrom": {"O260": 2.055, "O139": 2.122, "O84": 2.133, "O75": 2.175, "O240": 2.211, "O226": 2.248}, "iao_charge": 1.16, "In 3d shift, eV": {"HSE06": -0.31, "r²SCAN": -0.28, "PBEsol": -0.24}, "parts_of_PBEsol's_shift_eV": {"initial_state": -0.34, "final_state": 0.1}}, {"atom": "O68", "place": "0.4 Å into the amorphous Al₂O₃ from interface 2", "bonds_angstrom": {"Al175": 1.773, "Ga1": 1.856, "Al191": 1.896}, "bond_angles_degrees": [118, 119, 122], "iao_charge": -0.86, "O 1s shift, eV": {"HSE06": 0.75, "r²SCAN": 0.68, "PBEsol": 0.63}, "parts_of_PBEsol's_shift_eV": {"initial_state": 0.99, "final_state": -0.36}}, {"atom": "O139", "place": "2.5 Å into the amorphous InGaZn₄O₇ from interface 2", "bonds_angstrom": {"In21": 2.09, "In17": 2.122, "In20": 2.303}, "bond_angles_degrees": [85, 102, 155], "iao_charge": -0.94, "O 1s shift, eV": {"HSE06": -0.53, "r²SCAN": -0.54, "PBEsol": -0.56}, "parts_of_PBEsol's_shift_eV": {"initial_state": -0.42, "final_state": -0.14}}], "with_the_defect": [{"charge": "+2", "net_spin_moment_mu_B": 0, "Fermi levels at which our DFT code's HSE06 has it lowest of the charges that stayed at the defect, in eV over the valence edge of amorphous InGaZn₄O₇ where that layer comes nearest, in a gap of 2.47 eV": [0.0, 2.31], "place": "1.4 Å into the amorphous InGaZn₄O₇ from interface 2", "new_bonds_angstrom": {"Zn26–O68": 2.19}, "broken_bonds_angstrom": {"Ga11–O108": 3.18, "In12–O108": 3.1, "Zn64–O90": 2.6}, "atoms_with_a_hole": [{"atom": "Zn59", "which": "2.6 Å from the defect's centre", "place": "2.7 Å into the amorphous InGaZn₄O₇ from interface 2", "bonds_angstrom": {"O251": 1.875, "O95": 1.876, "O97": 1.877}, "bond_angles_degrees": [100, 127, 132], "iao_charge": 1.44, "Zn 2p shift, eV": {"HSE06": 1.26, "r²SCAN": 1.18, "PBEsol": 1.11}, "parts_of_PBEsol's_shift_eV": {"initial_state": 1.37, "final_state": -0.26}, "change_eV": {"HSE06": 1.23, "r²SCAN": 1.18, "PBEsol": 1.08}, "parts_of_PBEsol's_change_eV": {"initial_state": 1.3, "final_state": -0.22}}, {"atom": "In17", "which": "2.3 Å from the defect's centre", "place": "2.1 Å into the amorphous InGaZn₄O₇ from interface 2", "bonds_angstrom": {"O260": 2.051, "O139": 2.065, "O75": 2.1, "O84": 2.13, "O240": 2.148}, "iao_charge": 1.17, "In 3d shift, eV": {"HSE06": 0.54, "r²SCAN": 0.5, "PBEsol": 0.5}, "parts_of_PBEsol's_shift_eV": {"initial_state": 0.46, "final_state": 0.04}, "change_eV": {"HSE06": 0.85, "r²SCAN": 0.77, "PBEsol": 0.74}, "parts_of_PBEsol's_change_eV": {"initial_state": 0.8, "final_state": -0.06}}, {"atom": "O68", "which": "4.6 Å from the defect's centre", "place": "0.4 Å into the amorphous Al₂O₃ from interface 2", "bonds_angstrom": {"Al175": 1.802, "Ga1": 1.889, "Al191": 1.966, "Zn26": 2.191}, "iao_charge": -0.9, "O 1s shift, eV": {"HSE06": 1.63, "r²SCAN": 1.52, "PBEsol": 1.44}, "parts_of_PBEsol's_shift_eV": {"initial_state": 1.97, "final_state": -0.53}, "change_eV": {"HSE06": 0.88, "r²SCAN": 0.84, "PBEsol": 0.81}, "parts_of_PBEsol's_change_eV": {"initial_state": 0.99, "final_state": -0.18}}, {"atom": "O139", "which": "2.1 Å from the defect's centre", "place": "2.5 Å into the amorphous InGaZn₄O₇ from interface 2", "bonds_angstrom": {"In17": 2.065, "In20": 2.087, "In21": 2.331}, "bond_angles_degrees": [100, 103, 132], "iao_charge": -0.86, "O 1s shift, eV": {"HSE06": 0.44, "r²SCAN": 0.36, "PBEsol": 0.28}, "parts_of_PBEsol's_shift_eV": {"initial_state": 0.49, "final_state": -0.21}, "change_eV": {"HSE06": 0.97, "r²SCAN": 0.91, "PBEsol": 0.84}, "parts_of_PBEsol's_change_eV": {"initial_state": 0.91, "final_state": -0.07}}], "near_atoms_angstrom": {"O139": [1.58, -0.79, 1.08], "In17": [1.83, 1.23, 0.7], "In20": [1.53, -1.63, -0.83], "Zn26": [-1.12, 1.98, -1.24], "Zn59": [-2.09, -0.87, 1.33], "O84": [0.85, 2.38, -0.79], "O240": [2.51, 0.47, -1.19], "O135": [0.45, -1.34, -2.66], "O97": [-1.07, -2.36, 1.86], "O251": [-2.22, 0.77, 2.22], "Al177": [1.65, 1.58, -2.39], "O260": [0.98, 2.33, 2.2], "O141": [-2.85, 1.66, -0.66], "O267": [-0.24, 1.66, -2.91], "O113": [-0.42, -3.29, -1.21], "O95": [-3.16, -1.68, 0.02], "Zn33": [-0.68, 1.74, 3.08], "O68": [-0.98, 4.09, -1.81]}, "PBEsol's initial-state changes of the near atoms' lines, with no hole, eV": {"O139 1s": 0.91, "In17 3d": 0.8, "In20 3d": 0.72, "Zn26 2p": 1.04, "Zn59 2p": 1.3, "O84 1s": 1.14, "O240 1s": 0.84, "O135 1s": 0.79, "O97 1s": 0.57, "O251 1s": 0.77, "Al177 2p": 0.63, "O260 1s": 0.56, "O141 1s": 0.65, "O267 1s": 0.57, "O113 1s": 0.72, "O95 1s": 0.44, "Zn33 2p": 0.42}}, {"charge": "0", "net_spin_moment_mu_B": 0, "Fermi levels at which our DFT code's HSE06 has it lowest of the charges that stayed at the defect, in eV over the valence edge of amorphous InGaZn₄O₇ where that layer comes nearest, in a gap of 2.47 eV": [2.32, 2.47], "place": "1.4 Å into the amorphous InGaZn₄O₇ from interface 2", "new_bonds_angstrom": {"Zn26–Zn59": 2.51}, "atoms_with_a_hole": [{"atom": "Zn59", "which": "1.7 Å from the defect's centre", "place": "2.2 Å into the amorphous InGaZn₄O₇ from interface 2", "bonds_angstrom": {"O97": 1.97, "O95": 2.055, "O251": 2.082, "Zn26": 2.508}, "iao_charge": 1.13, "Zn 2p shift, eV": {"HSE06": -0.06, "r²SCAN": -0.01, "PBEsol": 0.03}, "parts_of_PBEsol's_shift_eV": {"initial_state": 0.69, "final_state": -0.66}, "change_eV": {"HSE06": -0.09, "r²SCAN": -0.02, "PBEsol": 0.01}, "parts_of_PBEsol's_change_eV": {"initial_state": 0.62, "final_state": -0.61}, "size_check_eV": -0.01}, {"atom": "In17", "which": "2.3 Å from the defect's centre", "place": "2.1 Å into the amorphous InGaZn₄O₇ from interface 2", "bonds_angstrom": {"O260": 2.055, "O139": 2.072, "O84": 2.096, "O75": 2.141, "O240": 2.194}, "iao_charge": 1.03, "In 3d shift, eV": {"HSE06": -0.24, "r²SCAN": -0.21, "PBEsol": -0.15}, "parts_of_PBEsol's_shift_eV": {"initial_state": -0.11, "final_state": -0.04}, "change_eV": {"HSE06": 0.07, "r²SCAN": 0.07, "PBEsol": 0.08}, "parts_of_PBEsol's_change_eV": {"initial_state": 0.24, "final_state": -0.16}, "size_check_eV": 0.02}, {"atom": "O68", "which": "4.7 Å from the defect's centre", "place": "0.5 Å into the amorphous Al₂O₃ from interface 2", "bonds_angstrom": {"Al175": 1.769, "Ga1": 1.846, "Al191": 1.878}, "bond_angles_degrees": [118, 119, 123], "iao_charge": -0.85, "O 1s shift, eV": {"HSE06": 0.71, "r²SCAN": 0.65, "PBEsol": 0.61}, "parts_of_PBEsol's_shift_eV": {"initial_state": 0.93, "final_state": -0.32}, "change_eV": {"HSE06": -0.04, "r²SCAN": -0.03, "PBEsol": -0.02}, "parts_of_PBEsol's_change_eV": {"initial_state": -0.06, "final_state": 0.04}, "size_check_eV": -0.01}, {"atom": "O139", "which": "2.4 Å from the defect's centre", "place": "2.6 Å into the amorphous InGaZn₄O₇ from interface 2", "bonds_angstrom": {"In17": 2.072, "In20": 2.127, "In21": 2.149}, "bond_angles_degrees": [97, 106, 151], "iao_charge": -0.88, "O 1s shift, eV": {"HSE06": -0.43, "r²SCAN": -0.44, "PBEsol": -0.45}, "parts_of_PBEsol's_shift_eV": {"initial_state": -0.2, "final_state": -0.25}, "change_eV": {"HSE06": 0.1, "r²SCAN": 0.1, "PBEsol": 0.11}, "parts_of_PBEsol's_change_eV": {"initial_state": 0.22, "final_state": -0.11}, "size_check_eV": 0.02}], "near_atoms_angstrom": {"Zn59": [-1.37, -0.6, 0.76], "Zn26": [-0.93, 1.15, -0.99], "In20": [1.49, -1.48, -0.8], "In17": [1.79, 1.26, 0.7], "O139": [1.95, -0.75, 1.15], "O84": [1.04, 2.49, -0.83], "O240": [2.55, 0.49, -1.2], "O97": [-1.06, -2.25, 1.78], "O135": [0.51, -1.34, -2.74], "O251": [-2.16, 0.69, 2.19], "O267": [-0.27, 1.62, -2.79], "Al177": [1.69, 1.64, -2.36], "O141": [-2.86, 1.65, -0.68], "O95": [-3.01, -1.6, 0.02], "O260": [0.99, 2.4, 2.22], "Zn33": [-0.68, 1.72, 3.02], "O113": [-0.43, -3.29, -1.25], "O68": [-0.96, 4.2, -1.87]}, "PBEsol's initial-state changes of the near atoms' lines, with no hole, eV": {"Zn59 2p": 0.62, "Zn26 2p": 0.46, "In20 3d": 0.19, "In17 3d": 0.24, "O139 1s": 0.22, "O84 1s": 0.0, "O240 1s": 0.16, "O97 1s": 0.0, "O135 1s": 0.19, "O251 1s": -0.1, "O267 1s": 0.03, "Al177 2p": 0.04, "O141 1s": -0.24, "O95 1s": -0.13, "O260 1s": 0.07, "Zn33 2p": 0.02, "O113 1s": 0.17}}], "agreement_of_the_functionals_on_the_changes": {"margin": 0.1, "all methods": {"on_each_atom's_sign": {"agree": 4, "disagree": 0, "too_close_to_tell": 4}, "on_each_pair's_order": {"agree": 20, "disagree": 0, "too_close_to_tell": 8}}, "r²SCAN against HSE06": {"on_each_atom's_sign": {"agree": 4, "disagree": 0, "too_close_to_tell": 4}, "on_each_pair's_order": {"agree": 22, "disagree": 0, "too_close_to_tell": 6}, "mean_difference": -0.0187, "mean_absolute_difference_as_percent_of_the_mean_size": 7.3, "mean_absolute_difference_in_changes_between_atoms_as_percent_of_their_mean_size": 9.1}, "PBEsol against HSE06": {"on_each_atom's_sign": {"agree": 4, "disagree": 0, "too_close_to_tell": 4}, "on_each_pair's_order": {"agree": 20, "disagree": 0, "too_close_to_tell": 8}, "mean_difference": -0.04, "mean_absolute_difference_as_percent_of_the_mean_size": 14.2, "mean_absolute_difference_in_changes_between_atoms_as_percent_of_their_mean_size": 16.8}}, "median minutes for one hole on 32 CPUs, with each functional starting from the last one's orbitals": {"PBEsol": 6.1, "r²SCAN": 5.4, "HSE06": 52.5}, "run_times": ["single points of the ground state in VASP, in PBEsol, then r²SCAN, then HSE06, 3 runs (272 to 273 atoms): 4,510 to 7,296 s each on 32 vCPUs (AMD EPYC, Intel Xeon).", "single points with a core hole in VASP, in PBEsol, then r²SCAN, then HSE06, 24 runs (272 to 273 atoms): 2,721 to 10,407 s each on 32 vCPUs (AMD EPYC, Intel Xeon)."]}